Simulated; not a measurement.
{"what": "The least recoil energy that knocks Br off a surface, as in sputtering and in the ion step of plasma atomic layer etching", "surface": "Si(100)-(2×1), with one Br on each dimer atom", "kick": "It's given to the Br atom, along the outward normal.", "series": "Other records change the material, its ending, the modifier, its coverage, the kicked atoms or the angle.", "method": "Born–Oppenheimer molecular dynamics in plane-wave PAW DFT, with r²SCAN in VASP, a cutoff of 400 eV and no dipole correction. It has a shifted 2×2 mesh, Gaussian smearing of 0.08 eV, whose free energy it follows, and the PAW files Br, H and Si.", "search": "The kicked atoms are given one common velocity, and the rest start still, at 0 K. Velocity Verlet moves them on VASP's forces, with no thermostat and a time step that keeps each move under about 0.1 Å. As bonds stretch, the electrons are solved again from spin-polarised starts, and a lower state is taken. A trial near the threshold then goes back to about where that state became the lower. The energy that it still gains is added to the outward motion of the kicked atoms and their ligands. A trial ends once the leading atom has turned back, or has come clear, with whatever it carries, by 2.5 Å more than the covalent radii's sum and at least 4 Å, or by 0.8 Å less once it's over the whole slab and pulled by under 0.2 eV/Å. One that does neither in 1.6 ps or 700 steps, or that nears the slab's next image, counts as not leaving. One that is clear counts as leaving if it has energy to spare. That is its kinetic energy along the normal, less the binding that remains and the numerical drift of the total energy, of which a hot molecule, or one with atoms that weren't kicked, is charged only its rise's share. The binding comes from the slab and the fragment calculated apart, each neutral and as it stands. Kicks are tried until one that takes it off and one that doesn't lie within 6%. That assumes that a stronger kick never does less, which can fail where the atom runs into others or can take them with it. Where that seemed likely, a weaker kick was tried too.", "limits": "This is one site and one direction, and counts only the first flight. What leaves is taken to be neutral, and the electrons stay in their lowest state that was found. Their total spin is free to change, which a real flight may be too quick for, and would then cost more. There are no vibrations, which would spread the threshold, and no spin–orbit coupling, which would lower it for a heavy open-shell atom. It isn't the ion energy at which sputtering begins, since an ion passes on only part of its energy, and that has to be turned outwards.", "check_against_measurements": "Three thresholds in r²SCAN were checked against electron-beam damage. A threshold's largest part is the energy to free an atom, which was checked by 24 elements' cohesive energies, without zero-point or spin–orbit terms. In r²SCAN those are a mean of 0.36 eV (6%) off, and the differences between elements 0.51 eV (25%), of which 94% have the right sign. The three thresholds meet the marks that were set beforehand, but those differences miss theirs, of 20%, so a comparison between elemental solids is rough. Its bonds to other elements weren't checked.", "slab": "Br₈H₁₆Si₅₆, over 118 Å². The slab was cut from the bulk crystal, with 7 atomic layers and an H-capped back. The lowest 2 layers and their H are held. Its lattice is r²SCAN+rVV10's, from our DFT code. Its free atoms were relaxed in r²SCAN in VASP, to a largest force of 0.04 eV/Å.", "threshold_in_r²SCAN": {"eV": 4.78, "between_eV": [4.625, 4.879], "found": "where the spare energy vanishes, by interpolation", "the_Br_leaves_just_above_it_as": "Br", "ratio_to_the_frozen_removal_energy": 1.35}, "the_kicked_atoms": {"about": "In r²SCAN, before the kick. Bonds are judged by distance, up to 1.25 times the covalent radii's sum, but none is counted between a compound's cations, and only one for an H on a non-metal. Bader's charges scatter by about 0.1 e between like atoms, and divide a bond between the host's own atoms unreliably.", "kicked_mass_Da": 79.9, "depth_of_the_Br_under_the_highest_atom_Å": 0.0, "bonds_to_the_rest_Å": {"Br–Si": [2.22]}, "Bader_charges_e": {"the_kicked_Br": -0.65, "mean_of_the_atoms_that_hold_it": {"Si": 0.59}}, "the_slab's_gap_on_these_k_points_eV": 1.52}, "frozen_removal_energy": {"about": "The energy to take the kicked atoms far away with every atom frozen, theirs and the slab's, as single points on the r²SCAN structure. The slab and the free atoms are each neutral, and each the lowest that a few starting spins led to. The other methods start from r²SCAN's electronic states, and only rVV10 has long-range dispersion. Nothing relaxes, so it's more than a desorption energy.", "eV": {"r²SCAN": 3.53, "r²SCAN+rVV10": 3.69, "PBEsol": 3.74, "RPBE": 3.1, "HSE06": 3.45}, "the_methods": "agree that it costs energy", "spread_eV": 0.65, "spread_%_of_r²SCAN's": 18.3, "moments_in_r²SCAN_μB": {"free Br": 1, "the slab that is left": 1.0}}, "trials_in_r²SCAN": [{"kick_eV": 4.625, "outcome": "Br comes clear, but would fall back", "after_fs": 178, "steps_calculated": 49, "highest_rise_Å": 2.81, "kinetic_energy_along_the_normal_eV": 0.2, "binding_that_remains_eV": 0.4, "spare_eV": -0.24, "gained_by_changes_of_spin_state_eV": 0.02, "drift_of_the_total_energy_%_of_the_kick": 0.7}, {"kick_eV": 4.879, "outcome": "Br leaves", "after_fs": 153, "steps_calculated": 43, "highest_rise_Å": 2.89, "kinetic_energy_along_the_normal_eV": 0.49, "binding_that_remains_eV": 0.31, "spare_eV": 0.16, "gained_by_changes_of_spin_state_eV": 0.02, "drift_of_the_total_energy_%_of_the_kick": 0.6}, {"kick_eV": 5.238, "outcome": "Br leaves", "after_fs": 122, "steps_calculated": 36, "highest_rise_Å": 2.78, "kinetic_energy_along_the_normal_eV": 0.97, "binding_that_remains_eV": 0.27, "spare_eV": 0.66, "gained_by_changes_of_spin_state_eV": 0.04, "drift_of_the_total_energy_%_of_the_kick": 0.7}], "the_slowest_flight_that_left": {"about": "In r²SCAN, after the kick of 4.879 eV. The rise, the kinetic energy and the pull are along the normal, for the centre of mass of the kicked atoms with any ligands that hung on them, less any that have broken away. Their moment is that within the PAW spheres, which hold only part of it.", "columns": ["fs", "rise_Å", "kinetic_energy_eV", "the_cell's_potential_energy_eV", "pull_back_eV_per_Å", "moment_μB"], "rows": [[16.14, 0.53, 4.0, 0.8, 2.34, 0.0], [34.81, 1.06, 2.77, 1.81, 2.22, 0.0], [53.45, 1.5, 1.85, 2.69, 1.98, 0.0], [81.28, 2.0, 0.97, 3.6, 1.41, 0.0], [121.02, 2.53, 0.59, 3.85, 0.35, 0.46]], "hardest_pull_eV_per_Å": 2.36, "at_a_rise_of_Å": 0.62, "as_Br_comes_clear": {"angle_from_the_normal_deg": 19, "kinetic_energy_of_its_sideways_motion_eV": 0.06, "kinetic_energy_of_the_slab_eV": 0.68, "largest_move_of_an_atom_of_the_slab_Å": 0.34}}, "least_energy_of_a_particle_that_could_give_the_kick": {"about": "By the kinematics of one elastic head-on collision, from the r²SCAN threshold. They hold only for one direct hit from behind the atom, as by an electron that has crossed a thin foil, and aren't thresholds for a plasma's ions.", "an_ion_eV": {"He": 26.3, "Ne": 7.42, "Ar": 5.38, "Kr": 4.78, "Xe": 5.08}, "an_electron_keV": 152.0}, "tests_of_the_method": {"The frozen removal energy in r²SCAN on a Γ-centred 3×3 mesh": {"eV": 3.53, "difference_eV": 0.0, "difference_%": 0.0}, "The frozen removal energy in r²SCAN with harder or semicore PAW files at 600 eV": {"eV": 3.53, "difference_eV": 0.0, "difference_%": 0.0}}, "structure": {"about": "In Å, with atoms counted from 0.", "cell": [[10.872, 0.0, 0.0], [0.0, 10.872, 0.0], [0.0, 0.0, 25.0]], "symbols": ["Si", "Si", "Si", "Si", "Si", "Si", "Si", "Si", "Si", "Si", "Si", "Si", "Si", "Si", "Si", "Si", "Si", "Si", "Si", "Si", "Si", "Si", "Si", "Si", "Si", "Si", "Si", "Si", "Si", "Si", "Si", "Si", "Si", "Si", "Si", "Si", "Si", "Si", "Si", "Si", "Si", "Si", "Si", "Si", "Si", "Si", "Si", "Si", "Si", "Si", "Si", "Si", "Si", "Si", "Si", "Si", "H", "H", "H", "H", "H", "H", "H", "H", "H", "H", "H", "H", "H", "H", "H", "H", "Br", "Br", "Br", "Br", "Br", "Br", "Br", "Br"], "positions": [[5.436, 5.436, 2.927], [8.154, 8.154, 2.927], [5.436, 0.0, 2.927], [8.154, 2.718, 2.927], [0.0, 5.436, 2.927], [2.718, 8.154, 2.927], [0.0, 0.0, 2.927], [2.718, 2.718, 2.927], [9.513, 6.795, 4.286], [1.359, 9.513, 4.286], [9.513, 1.359, 4.286], [1.359, 4.077, 4.286], [4.077, 6.795, 4.286], [6.795, 9.513, 4.286], [4.077, 1.359, 4.286], [6.795, 4.077, 4.286], [8.175, 5.414, 5.642], [0.022, 8.132, 5.642], [8.132, 0.022, 5.642], [10.85, 2.74, 5.643], [2.696, 5.458, 5.642], [5.414, 8.176, 5.643], [2.74, 10.85, 5.642], [5.458, 2.696, 5.642], [1.359, 6.795, 7.077], [4.076, 9.513, 7.077], [1.359, 1.359, 6.922], [4.077, 4.077, 6.921], [6.795, 6.795, 6.922], [9.512, 9.513, 6.921], [6.795, 1.359, 7.077], [9.512, 4.077, 7.077], [0.0, 5.436, 8.474], [2.718, 8.154, 8.475], [0.0, 0.0, 8.243], [2.718, 2.718, 8.243], [5.436, 5.435, 8.243], [8.154, 8.154, 8.243], [5.436, 0.0, 8.474], [8.154, 2.718, 8.475], [4.143, 6.73, 9.724], [6.861, 9.448, 9.724], [4.011, 1.424, 9.724], [6.728, 4.142, 9.724], [9.447, 6.86, 9.724], [1.293, 9.578, 9.725], [9.579, 1.294, 9.724], [1.425, 4.012, 9.724], [3.223, 4.932, 10.933], [5.941, 7.649, 10.933], [2.213, 0.504, 10.933], [4.93, 3.223, 10.934], [7.649, 5.94, 10.933], [10.366, 8.658, 10.934], [8.658, 10.368, 10.933], [0.505, 2.214, 10.933], [4.63, 4.63, 2.004], [6.242, 6.242, 2.004], [7.348, 7.348, 2.004], [8.959, 8.959, 2.004], [4.632, 10.067, 2.0], [6.24, 0.804, 2.0], [7.35, 1.914, 2.0], [8.958, 3.522, 2.0], [0.804, 6.24, 2.0], [10.067, 4.632, 2.0], [3.522, 8.958, 2.0], [1.914, 7.35, 2.0], [0.806, 0.806, 2.004], [10.066, 10.066, 2.004], [1.912, 1.912, 2.004], [3.524, 3.524, 2.004], [2.704, 5.45, 13.029], [5.426, 8.164, 13.031], [2.729, 10.86, 13.03], [5.444, 2.709, 13.033], [8.166, 5.423, 13.03], [0.008, 8.145, 13.033], [8.14, 0.014, 13.03], [10.862, 2.728, 13.031]], "held_atoms": [0, 1, 2, 3, 4, 5, 6, 7, 8, 9, 10, 11, 12, 13, 14, 15, 56, 57, 58, 59, 60, 61, 62, 63, 64, 65, 66, 67, 68, 69, 70, 71], "kicked_atoms": [72], "direction_of_the_kick": [0, 0, 1], "moves_of_over_0.2_Å_by_the_end_of_the_trial_at_4.879_eV": {"Si 51": [0.04, -0.04, 0.3], "Br 72": [0.31, -0.31, 2.89], "Br 75": [0.15, -0.15, 0.27]}}, "run_times": ["r²SCAN relaxation in VASP (80 atoms): 149 s on 32 vCPUs (AMD EPYC).", "single point in VASP (r²SCAN), 9 runs (79 to 80 atoms): 123 to 371 s each on 32 vCPUs (AMD EPYC, Intel Xeon).", "single points of a free atom or molecule in VASP, in several spin states (r²SCAN), 2 runs (1 atoms): 54 to 69 s each on 16 vCPUs (AMD EPYC).", "a leg of a r²SCAN trajectory in VASP, 3 runs (80 atoms): 1,982 to 3,834 s each on 32 vCPUs (AMD EPYC, Intel Xeon).", "single points in VASP (r²SCAN, r²SCAN+rVV10, PBEsol, RPBE), 2 runs (79 to 80 atoms): 210 to 343 s each on 32 vCPUs (AMD EPYC, Intel Xeon).", "single points of a free atom or molecule in VASP, in several spin states (r²SCAN, r²SCAN+rVV10, PBEsol, RPBE) (1 atoms): 83 s on 16 vCPUs (AMD EPYC).", "r²SCAN single point in VASP, with Bader's charges by critic2 (80 atoms): 153 s on 32 vCPUs (AMD EPYC).", "single points in VASP (r²SCAN, HSE06), 2 runs (79 to 80 atoms): 698 to 1,846 s each on 32 vCPUs (AMD EPYC).", "single points of a free atom or molecule in VASP, in several spin states (r²SCAN, HSE06) (1 atoms): 62 s on 16 vCPUs (Intel Xeon)."]}